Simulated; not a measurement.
{"property": "XPS core-level shifts at a defect", "host": "Hf₀.₅Zr₀.₅O₂ in hafnia's polar orthorhombic form, with Hf and Zr in alternate (001) planes", "formula": "HfZrO4", "space_group": "Pc", "defect": "a vacancy of Hf next to an interstitial H", "symbol": "v_Hf–H_i(-1)", "charge": -1, "series": ["Core-level shifts of the host's atoms around an interstitial guest next to a vacancy of Hf in Hf₀.₅Zr₀.₅O₂ in hafnia's polar orthorhombic form, with Hf and Zr in alternate (001) planes"], "method": "Every value is calculated by DFT, and not measured, in the plane-wave PAW program VASP 6.6.1. The cell has 144 sites, on a lattice from r²SCAN in our DFT code, with one mean-value k-point, a cutoff of 410 eV and the PAW files H, Hf_sv_GW, O and Zr_sv. The start is the lowest state of this charge in an earlier search of many sites, shapes and spins, in r²SCAN and HSE06. Its relaxation is in the meta-GGA r²SCAN, as a closed shell. That state's bonds, charges and core levels are used to choose at most three atoms, within 5.5 Å of the defect. On that structure, r²SCAN, the screened hybrid HSE06 and the GGA PBEsol give each one's binding energy as the difference of two total energies (ΔSCF), without and with a whole core hole. Its electron leaves the cell, the valence electrons relax, and the atoms and the other core electrons are held. The hole has no spin, and there is no spin–orbit coupling. Such an energy holds a constant of the PAW file, so only its shift is given, from a reference in the same supercell. Our own code aligns each cell with the perfect one by its far atoms' core levels, and takes out the potential of a charged defect's images, as Kumagai and Oba's point charges (Phys. Rev. B 89, 195205) in the crystal's calculated static permittivity. Bader charges are from critic2, with the smooth valence density summed in the whole density's basins, so they can differ from all-electron ones. The warm-ups start from neutral atoms' density, which in a charged cell draws a harmless warning from VASP's mixer (BRMIX).", "definitions": "A positive shift is to a higher binding energy. It's that between two peaks of one sample, with one Fermi level, in the limit of few defects. A defect that moves the Fermi level also moves all the peaks together, which isn't counted. A charged defect's own potential is counted, with no screening by free carriers or by a nearby defect of the other sign. The initial-state part is from the Kohn–Sham core level in the ground state, and the screening part is the rest, which is negative where the electrons screen the hole better than at the reference. The final state is the one that an SCF with a closed shell reached, and there are no satellites, widths or intensities. Few atoms lie beside a dilute defect, so a shift doesn't show that its peak could be seen. A small v is a vacancy.", "lab_check": "This method missed its lab check, whose mark was a mean miss of 25%. On 36 shifts of a host's atom with one or two known bonds changed, r²SCAN's mean miss was 0.63 eV, or 56% of the measured shifts' mean size (59% in HSE06 and 52% in PBEsol). Of the 34 that were measured at 0.3 eV or more, it gave 33 the right sign and 1 almost no shift, but it gave the smaller shift of Si–H in silicon the wrong sign. All are lines of O, C, Si, Ge or As, so no metal's line was checked, and none was measured at a lone defect in a bulk crystal. They are of the same bond at a surface, at an interface or in a film, where its strain, screening and charge differ. Our shift was too large in 13 of the 14 where our defect was charged (mostly O–H), and too small in 15 of the 22 where it was neutral. On 6 shifts between two forms of a guest, mostly in heavily doped or implanted samples, r²SCAN's mean miss was 2.55 eV (89%), with every sign right. Most of that miss is from two shifts in SiO₂ between forms of opposite charge, which it made about 2.5 times too large.", "known_error": "In our tests in r²SCAN, a cell about twice as large moved 35 shifts at 16 charged defects by a mean 0.02 eV (1.5% of their mean size) and at most 0.08, and 12 shifts at 6 neutral ones by a mean 0.04 eV (6%) and at most 0.15, at a deep defect in silicon. A cutoff of 600 eV with harder PAW files for the light elements moved 20 shifts by a mean 0.01 eV (0.7%). Like atoms' core levels in the perfect cells differ by up to 0.04 eV, and mostly by under 0.01, so a shift of under 0.1 eV means little. Searching 61 defects again, with three times the random moves, found a lower state at 7 of their 183 stable charges (4%).", "notes": ["H has no core level.", "In our tests on a few gas molecules, this PAW file for Hf, with its frozen core, made Hf 4f shifts from the HfO₂ molecule's line about 0.3 eV (19%) larger than all-electron ΔSCF's in PySCF."], "lines": [{"line": "O 1s", "atom": "O2", "which": "an O that is bonded to H, and is on or near a site of its own, 1.0 Å from the nearest part of the defect", "neighbours_in_r²SCAN": "1 H at 0.98 Å and 2 Zr at 2.09 to 2.17 Å", "Bader_charge_in_r²SCAN_e": -1.36, "against": "the line of O on the same kind of site in the perfect crystal", "shift_eV": {"r²SCAN": 1.22, "HSE06": 1.21, "PBEsol": 1.09}, "shift_from_the_mean_line_of_all_its_sites_eV": {"r²SCAN": 1.0, "HSE06": 0.97, "PBEsol": 0.87}, "agreement_between_methods": "The three methods agree on the sign. They span 0.13 eV, or 11% of their mean size.", "parts_in_r²SCAN_eV": {"initial_state": 0.52, "screening": 0.7}, "alignment_and_images_included_in_r²SCAN_eV": -0.32, "reference_sites_in_r²SCAN": [{"share": 0.25, "neighbours": "2 Hf at 2.12 to 2.24 Å and 2 Zr at 2.15 to 2.26 Å", "Bader_charge_e": -1.34, "shift_from_the_mean_eV": 0.21}, {"share": 0.25, "neighbours": "2 Hf at 2.13 to 2.25 Å and 2 Zr at 2.13 to 2.26 Å", "Bader_charge_e": -1.34, "shift_from_the_mean_eV": 0.23}, {"share": 0.25, "neighbours": "2 Hf at 2.04 to 2.13 Å and 1 Zr at 2.17 Å", "Bader_charge_e": -1.32, "shift_from_the_mean_eV": -0.22}, {"is_this_atom's": true, "share": 0.25, "neighbours": "2 Zr at 2.04 to 2.16 Å and 1 Hf at 2.13 Å", "Bader_charge_e": -1.32, "shift_from_the_mean_eV": -0.22}], "shift_in_r²SCAN_in_a_cell_of_312_sites_eV": 1.24}, {"line": "Hf 4f", "atom": "Hf18", "which": "the Hf whose bonds the defect changes most, or one of several such, which is on or near a site of its own, 3.8 Å from the nearest part of the defect", "neighbours_in_r²SCAN": "6 O at 2.00 to 2.24 Å", "Bader_charge_in_r²SCAN_e": 2.61, "against": "the line of Hf in the perfect crystal", "shift_eV": {"r²SCAN": -0.02, "HSE06": 0.0, "PBEsol": -0.02}, "agreement_between_methods": "The three methods agree that it's within 0.1 eV of zero. They span 0.02 eV.", "parts_in_r²SCAN_eV": {"initial_state": -0.03, "screening": 0.01}, "alignment_and_images_included_in_r²SCAN_eV": -0.31, "reference_sites_in_r²SCAN": [{"neighbours": "7 O at 2.04 to 2.25 Å", "Bader_charge_e": 2.66}], "shift_in_r²SCAN_in_a_cell_of_312_sites_eV": 0.0}, {"line": "O 1s", "atom": "O5", "which": "of the O at and around the defect, the one with the largest initial-state shift, which is on or near a site of its own, 2.1 Å from the nearest part of the defect", "neighbours_in_r²SCAN": "1 O at 1.48 Å, 1 Hf at 2.13 Å and 2 Zr at 2.26 to 2.76 Å", "Bader_charge_in_r²SCAN_e": -0.77, "against": "the line of O on the same kind of site in the perfect crystal", "shift_eV": {"r²SCAN": 1.97, "HSE06": 1.97, "PBEsol": 1.95}, "shift_from_the_mean_line_of_all_its_sites_eV": {"r²SCAN": 1.75, "HSE06": 1.73, "PBEsol": 1.72}, "agreement_between_methods": "The three methods agree on the sign. They span 0.02 eV, or 1% of their mean size.", "parts_in_r²SCAN_eV": {"initial_state": 1.92, "screening": 0.05}, "alignment_and_images_included_in_r²SCAN_eV": -0.31, "reference_sites_in_r²SCAN": [{"share": 0.25, "neighbours": "2 Hf at 2.12 to 2.24 Å and 2 Zr at 2.15 to 2.26 Å", "Bader_charge_e": -1.34, "shift_from_the_mean_eV": 0.21}, {"share": 0.25, "neighbours": "2 Hf at 2.13 to 2.25 Å and 2 Zr at 2.13 to 2.26 Å", "Bader_charge_e": -1.34, "shift_from_the_mean_eV": 0.23}, {"is_this_atom's": true, "share": 0.25, "neighbours": "2 Hf at 2.04 to 2.13 Å and 1 Zr at 2.17 Å", "Bader_charge_e": -1.32, "shift_from_the_mean_eV": -0.22}, {"share": 0.25, "neighbours": "2 Zr at 2.04 to 2.16 Å and 1 Hf at 2.13 Å", "Bader_charge_e": -1.32, "shift_from_the_mean_eV": -0.22}], "shift_in_r²SCAN_in_a_cell_of_312_sites_eV": 1.97}], "structure_in_r²SCAN": {"shape": "One H lies between the sites, with 1 O at 0.98 Å. A 7-fold site of Hf is empty, 1.38 Å from the H. Of the host's other atoms, these have drawn together: O–O from 2.72 to 1.48 Å. Of the host's other atoms, these have drawn apart: O–Hf from 2.14 to 3.20 Å.", "largest_force_eV_per_Å": 0.03, "triplet_above_the_closed_shell_at_this_structure_and_k_point_eV": 3.16, "nearest_and_most_shifted_atoms": {"columns": "atom, x, y and z (Å from the defect's middle), Bader charge (e), and initial-state shift (eV; Hf 4f, O 1s and Zr 3d) from its own site in the perfect crystal, or for one of the defect's own atoms from its reference", "rows": ["H1 -0.029 0.220 0.653 +0.69 –", "O2 0.475 0.700 1.345 -1.36 +0.52", "O3 0.043 1.218 -1.475 -0.65 +1.21", "O4 -1.447 -1.215 0.650 -1.28 -0.81", "O5 1.513 1.023 -1.552 -0.77 +1.92", "O6 1.352 -1.666 0.713 -1.28 -0.70", "O7 1.255 -1.724 -2.028 -1.29 -0.80", "O8 -2.052 1.512 1.135 -1.32 +0.00", "O9 -1.697 -1.370 -2.042 -1.26 -0.72", "Zr10 -0.338 2.534 1.920 +2.67 +0.01", "Zr11 2.339 -0.269 1.885 +2.66 -0.29", "Zr12 -0.291 -2.496 1.825 +2.66 -0.35", "Zr13 -2.904 -0.250 1.838 +2.66 -0.21", "O14 -1.534 -1.168 3.186 -1.34 -0.17", "O15 1.083 -1.595 3.226 -1.34 -0.27", "Zr16 -0.291 -2.520 -3.116 +2.68 -0.34", "Hf17 -2.578 -2.528 -0.643 +2.65 -0.43", "Hf18 -2.733 2.521 -0.556 +2.61 -0.03"]}, "primitive_cell_Å": ["0.0000 5.0511 0.0000", "-0.0077 0.0000 5.0781", "5.2654 0.0000 -0.0080"], "supercell_matrix": [[-2, 1, -1], [1, -2, -1], [-1, -2, 1]], "nearest_image_Å": 12.5}, "run_times": ["r²SCAN relaxation in VASP, with core levels and a triplet's single point (144 atoms): 1,080 s on 16 vCPUs (Intel Xeon).", "r²SCAN relaxation of the perfect cell in VASP, with core levels (144 atoms): 748 s on 16 vCPUs (AMD EPYC).", "r²SCAN single point in VASP, and its Bader charges in critic2, 2 runs (144 atoms): 243 to 292 s each on 16 vCPUs (AMD EPYC).", "r²SCAN single points without a core hole and with each, in VASP, from a semilocal warm-up, 3 runs (144 atoms): 438 to 1,154 s each on 16 vCPUs (AMD EPYC).", "HSE06 single point without a core hole, in VASP, from a semilocal warm-up, 2 runs (144 atoms): 1,276 to 1,964 s each on 16 vCPUs (AMD EPYC).", "HSE06 single point with a core hole, in VASP, from a semilocal warm-up, 8 runs (144 atoms): 953 to 1,575 s each on 16 vCPUs (AMD EPYC, Intel Xeon).", "PBEsol single points without a core hole and with each, in VASP, from a semilocal warm-up, 3 runs (144 atoms): 208 to 907 s each on 16 vCPUs (AMD EPYC).", "PBEsol single point without a core hole, in VASP, from a semilocal warm-up (144 atoms): 122 s on 16 vCPUs (AMD EPYC).", "r²SCAN relaxation in VASP, with core levels and a triplet's single point (312 atoms): 3,420 s on 32 vCPUs (AMD EPYC).", "r²SCAN relaxation of the perfect cell in VASP, with core levels (312 atoms): 1,100 s on 32 vCPUs (Intel Xeon).", "r²SCAN single points without a core hole and with each, in VASP, from a semilocal warm-up, 3 runs (312 atoms): 1,250 to 2,394 s each on 32 vCPUs (AMD EPYC, Intel Xeon)."]}